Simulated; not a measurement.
{"step": "CF3C(O)O* → CF3CO* + O*", "face": "Ir(100)", "about": "Part of a network of reactions for the thermal atomic layer deposition of Ir on itself. The slab was cut from the crystal at rev-vdW-DF2's lattice (a = 3.859 Å), and is 7.7 Å thick, with its lowest 60% of atoms held. In rev-vdW-DF2 its surface energy is 22% above that of the lowest face that was tried, (111). In rev-vdW-DF2's tests of this slab with Cl, CO and an adatom, a finer k-mesh than the energies' moved an energy of adsorption by up to 0.009 eV (0.5%), a wider cell (where the site was the same) by 0.02 eV (0.9%), and more held layers by 0.06 eV (3.3%), where the percentages are of those energies' mean size. This face is as it was cut. A real clean Ir(100) takes on a denser, nearly hexagonal top layer, which many adsorbates undo, and which wasn't calculated.", "method": "Plane-wave PAW DFT in our DFT code. rev-vdW-DF2 made the structures and vibrations, from starts that learned potentials proposed, and r²SCAN+rVV10, optB88-vdW and RPBE are single points on those structures. optB88-vdW is close kin to rev-vdW-DF2, so their agreement shows little, and RPBE has no dispersion, so it binds large fragments too weakly. A star marks what is adsorbed. Each fragment is alone in its cell on a clean face, where a film that grows is crowded and rough. Energies are electronic, with no zero-point energy unless they say so. The slab is Ir80, with its lowest 48 atoms held, in a cell of 1.19 nm² by 25 Å, with a dipole correction. Its k-mesh is 2×2 shifted for structures and 3×3 shifted for energies, which are extrapolated from a Gaussian smearing of 0.2 eV. Each energy had a search for lower electronic states. rev-vdW-DF2's also tested for a magnet, and the other methods have spin only where it found one. Wavenumbers are with the slab held still, so by the reduced mass the stretch of a bond to one of its atoms is too low, by up to about half where that atom is much the lighter. Reactants and products are each at their lowest found, and apart, from runs that aren't among those timed here. Atoms count as bonded within 1.22 times the sum of their covalent radii plus 0.1 Å, and hollows of different stacking aren't told apart.", "search": "The learned potential PET-MAD began 18 scans and 40 guesses with the bonds half made, and refined the lowest, which it also tried at 24 other places. Another learned potential climbed from 32 copies of the lowest tops. DFT tried 1 of the lowest paths, and a lower one may exist. Moves between sites and conformers are taken to be faster than the step. One calculator jumped between all these structures, which is the likely cause of any warning on its trajectory's energy.", "known_errors": ["Against 15 barriers of small molecules on Ru, Rh, Ir and NiAl, derived from measurements (three are those of functionals that match molecular beams, one of them RPBE), the mean absolute error was 0.41 eV (46% of the mean size) in rev-vdW-DF2, 0.50 (55%) in r²SCAN+rVV10, 0.35 (39%) in optB88-vdW and 0.16 (18%) in RPBE. On average rev-vdW-DF2 put the 7 from the gas 0.56 eV (77%) too low, the 5 splittings on the surface 0.29 eV (31%) too low and the 3 recombinations 0.28 eV (22%) too high. In rev-vdW-DF2, 29 differences between them of over 0.2 eV (0.87 on average) were 58% off, and 86% had the right sign. So rev-vdW-DF2 missed our pass mark (0.2 eV and 25%, with differences under 50% off and 85% right in sign). RPBE met it. Trends between faces are barely tested. No measured case had a halogen, a precursor or a large ligand, or was on Mo or a silicide.", "A random 162 steps were searched again on PET-MAD alone, about three times as hard and from another seed. In rev-vdW-DF2 its top was over 0.1 eV lower (about 14% of a typical barrier) in 24, and that much higher in 11. Only 10 of the lower ones were converged saddles that lead to the products, and those were at most 0.5 eV lower.", "As a test of the program alone, VASP made r²SCAN+rVV10 single points on the same structures for 1099 steps of smaller fragments without spin. Its barriers differed from our DFT code's by a mean 0.004 eV (0.6% of their mean size), and by at most 0.03."], "outcome": "The top is a saddle that was converged on DFT's forces, with a negative curvature along its mode. DFT relaxations from its two sides gave the structures before and after it. Those could stop at 0.05 eV/Å, so either may be a shelf and no true minimum.", "top_above_the_reactants_eV": {"rev-vdW-DF2": 0.53, "r²SCAN+rVV10": 0.5, "optB88-vdW": 0.54, "RPBE": 0.96, "range": "0.46 eV, 73% of their mean size (0.04 eV without RPBE)"}, "reaction_energy_eV": {"rev-vdW-DF2": -0.17, "r²SCAN+rVV10": -0.27, "optB88-vdW": -0.13, "RPBE": 0.31, "range": "0.58 eV, 264% of their mean size (0.14 eV without RPBE)", "signs": "differ, but only by RPBE's"}, "rates": {"about": "By transition-state theory, at kT/h over the highest in free energy of the top and the two sides, with no tunnelling, diffusion or count of equivalent paths. Where two fragments meet, a constant is per site, and is to be multiplied by both coverages. The adsorbate's atoms vibrate harmonically on a rigid slab, with imaginary modes and those under 50 cm⁻¹ raised to that, which understates the entropy of what is loosely bound.", "°C": [200, 300, 400], "forward": {"rev-vdW-DF2_zero_point_change_to_the_top_eV": -0.08, "rev-vdW-DF2_prefactor_over_the_top_at_300_°C_per_s": "1.4e+12", "log10_rate_constant_per_s": {"rev-vdW-DF2": [7.3, 8.1, 8.8], "r²SCAN+rVV10": [7.5, 8.4, 9.0], "optB88-vdW": [7.1, 8.0, 8.7], "RPBE": [2.7, 4.4, 5.6], "range": [4.8, 4.0, 3.4], "range_without_RPBE": [0.4, 0.4, 0.3]}}, "backward": {"rev-vdW-DF2_zero_point_change_to_the_top_eV": 0.0, "rev-vdW-DF2_prefactor_over_the_top_at_300_°C_per_s": "5.3e+12", "log10_rate_constant_per_s": {"rev-vdW-DF2": [5.2, 6.6, 7.5], "r²SCAN+rVV10": [4.4, 5.9, 6.9], "optB88-vdW": [5.5, 6.8, 7.7], "RPBE": [5.7, 7.0, 7.9], "range": [1.3, 1.1, 1.0], "range_without_RPBE": [1.1, 0.9, 0.8]}}}, "in_rev-vdW-DF2": {"apart": {"CF3C(O)O*": "O to 1 Ir (×2)", "O*": "O to 2 Ir", "CF3CO*": "O to 2 Ir; C to 2 Ir"}, "along_the_path": {"before": {"eV_against_the_top_on_the_structures_mesh": -0.2, "parting_C2–O3_Å": 1.45, "bonded": "O to 1 Ir; C to 1 Ir; O to 2 Ir"}, "top": {"eV_against_the_top_on_the_structures_mesh": 0.0, "parting_C2–O3_Å": 1.86, "bonded": "O to 1 Ir; C to 1 Ir; O to 2 Ir"}, "after": {"eV_against_the_top_on_the_structures_mesh": -0.47, "parting_C2–O3_Å": 2.93, "bonded": "O to 1 Ir; C to 1 Ir; O to 2 Ir"}}, "at_the_top": {"bonds_to_the_slab_Å": {"O1–Ir(s)": [2.06], "C2–Ir(s)": [2.08], "O3–Ir(s)": [1.99, 2.03]}, "own_bonds_Å": {"O1–C2": 1.29, "C2–C4": 1.55, "C4–F5": 1.34, "C4–F6": 1.35, "C4–F7": 1.35}, "bader_charge_e": -1.06, "bader_charges_e": {"O1": -1.0, "C2": 0.77, "O3": -0.76, "C4": 1.8, "F5": -0.61, "F6": -0.64, "F7": -0.62}, "work_function_eV": {"clean": 5.81, "with_it": 6.13}, "d_band_centre_of_the_bonded_atoms_when_clean_eV": -2.02, "largest_move_of_a_slab_atom_Å": 0.13, "wavenumbers_cm-1": "329i 49 61 74 171 180 229 291 374 415 432 493 517 565 608 706 879 1088 1129 1173 1300", "structure_Å": "O1 0.00 0.00 1.99; C2 1.19 0.47 1.83; O3 0.85 2.27 1.45; C4 1.96 0.65 3.16; F5 1.19 1.21 4.11; F6 3.06 1.41 3.02; F7 2.34 -0.57 3.60; Ir(s) -0.66 -0.22 0.06; Ir(s) 2.15 -0.13 0.09; Ir(s) -0.62 2.59 0.09; Ir(s) 2.24 2.60 0.06"}}, "run_times": ["a search for a fragment's poses with the learned potential PET-MAD (87 atoms): 724 s on 16 vCPUs (AMD EPYC).", "a search for a step's saddles with the learned potential PET-MAD (87 atoms): 1,845 s on 16 vCPUs (Intel Xeon).", "rev-vdW-DF2 search for a saddle and its ends in our DFT code, with the learned potential PET-MAD choosing the steps (87 atoms): 409 s on 16 vCPUs (AMD EPYC).", "rev-vdW-DF2 relaxation of a slab in our DFT code (80 atoms): 58 s on 16 vCPUs (Intel Xeon).", "rev-vdW-DF2 single point on a slab in our DFT code, with a search for lower electronic states, 3 runs (80 to 87 atoms): 29 to 641 s each on 16 vCPUs (AMD EPYC, Intel Xeon).", "r²SCAN+rVV10 single point on a slab in our DFT code, with a search for lower electronic states, 2 runs (80 to 87 atoms): 193 to 291 s each on 16 vCPUs (AMD EPYC).", "optB88-vdW single point on a slab in our DFT code, with a search for lower electronic states, 2 runs (80 to 87 atoms): 49 to 114 s each on 16 vCPUs (AMD EPYC).", "RPBE single point on a slab in our DFT code, with a search for lower electronic states, 2 runs (80 to 87 atoms): 49 to 56 s each on 16 vCPUs (AMD EPYC).", "searches for saddles and their ends with a learned potential, and not DFT (87 atoms): 20 s on one shared H100.", "rev-vdW-DF2 force constants of an adsorbate by finite differences in our DFT code, 2 runs (87 atoms): 371 to 608 s each on 16 vCPUs (AMD EPYC)."]}